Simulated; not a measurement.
{"formula": "YbAgGe", "space_group": "P-62m", "property": "relaxed structure and ground state", "method": {"name": "B3LYP", "program": "dft", "in_general": "The crystal is relaxed with density functional theory in a plane-wave PAW code, using B3LYP, a hybrid functional that was fitted to molecules, with a fifth of exact exchange, with spin. DFT starts from a learned potential's guess (PET-MAD or PET-OMat) where that lies near the starting structure, and from the starting structure too where the guess goes far. A few collinear magnetic orders are tried wherever a moment survives, and the relaxation keeps the starting symmetry unless such an order lowers it. All this is at 0 K, for perfectly ordered crystals, without zero-point energy, spin–orbit coupling, a Hubbard U or long-range dispersion forces. Here r²SCAN relaxes each crystal first and searches its magnetic orders. B3LYP then relaxes it again on a coarser k-mesh, and its energy is corrected to the usual mesh by the change that r²SCAN shows between the two. In HSE06, where we tested it, that leaves an error of about 2 meV per atom in an insulator, and up to 20 in a metal. Where both functionals give a crystal no moments and a gap of over 0.15 eV, and r²SCAN shows that the coarser mesh displaces its structure, that is corrected in the same way."}, "notes": ["Yb's 4f electrons are in the valence. Functionals often place such levels poorly, and we haven't tested B3LYP on them.", "B3LYP began from r²SCAN's result, and ran on a coarser k-mesh. Its energy is corrected to the usual mesh by the change that r²SCAN shows between the two, which in a metal leaves it uncertain by 5 to 20 meV per atom."], "structure": {"cell": {"a": 7.31, "c": 4.42}, "sites": [["Yb", "3f", 0.4237, 0, 0], ["Ag", "3g", 0.7573, 0, 0.5], ["Ge", "1a", 0, 0, 0], ["Ge", "2d", "1/3", "2/3", 0.5]], "relaxed_in": "B3LYP", "starting_structure": "a measured one from the Crystallography Open Database", "before_relaxation": {"space_group": "P-62m", "cell": {"a": 7.052, "c": 4.139}, "sites": [["Yb", "3f", 0.4184, 0, 0], ["Ag", "3g", 0.7499, 0, 0.5], ["Ge", "1a", 0, 0, 0], ["Ge", "2d", "1/3", "2/3", 0.5]]}}, "values": {"volume_Å3_per_atom": 22.72, "density_g_per_cm3": 8.61, "formation_energy_eV_per_atom": -0.38, "band_gap_eV": 0.0, "magnetic_order": "none"}, "measured": ["Measured at an unlisted temperature: a = 7.052 Å and c = 4.139 Å (Zeitschrift für Kristallographie 212, 58, 1997; COD 8103393). The relaxed volume is 14.8% larger. In the measured cell, the relaxed fractional coordinates put every atom within 0.06 Å of its measured place."], "notes_on_the_results": {"notes": ["Relaxed YbAgGe: space group P-62m, 9 atoms in the primitive cell, 22.72 Å³ per atom, 8.61 g/cm³", "Neighbours: Yb has 5 Ge (1 at 3.10 and 4 at 3.11 Å), 6 Ag (2 at 3.29 and 4 at 3.48 Å) and 4 Yb at 3.78 Å. Ag has 4 Ge at 2.83 Å, 2 Ag at 3.07 Å and 6 Yb (2 at 3.29 and 4 at 3.48 Å). Ge1 has 6 Ag at 2.83 Å and 3 Yb at 3.10 Å. Ge2 has 3 Ag at 2.83 Å and 6 Yb at 3.11 Å.", "Formation energy: −0.380 eV per atom, from fcc Yb (space group Fm-3m), fcc Ag (space group Fm-3m) and Ge (space group Fd-3m).", "Magnetism: no moments. r²SCAN gives moments, which didn't survive in B3LYP. Weak ones can be lost as a run starts, so that isn't certain.", "r²SCAN had relaxed the crystal to 20.61 Å³ per atom.", "Band gap (B3LYP): none, so it is a metal."]}, "run_times": {"this_calculation": ["r²SCAN single point, 13 runs: from 14 s (9 atoms, 96 k-points) to 7.1 min (9 atoms, 576 k-points, spin-polarised) on 4 vCPUs, summing to 36 min.", "r²SCAN single point, 4 runs (spin-polarised): from 1.9 min (18 atoms, 162 k-points, light settings) to 7.0 min (9 atoms, 576 k-points) on 16 vCPUs, summing to 18 min.", "r²SCAN single point (18 atoms, 288 k-points, spin-polarised): 10 min on 32 vCPUs (AMD EPYC).", "r²SCAN relaxation (9 atoms, 225 k-points, spin-polarised, 6 steps): 74 s on 16 vCPUs (AMD EPYC).", "r²SCAN single point, with its SCF unconverged (18 atoms, 288 k-points, spin-polarised): 5.1 min on 16 vCPUs (AMD EPYC).", "B3LYP single point, 5 runs (9 atoms, 96 k-points): from 70 s to 11 min (spin-polarised) on 16 vCPUs, summing to 24 min.", "B3LYP relaxation (9 atoms, 96 k-points, 5 steps): 4.5 min on 16 vCPUs (AMD EPYC).", "Together these used 22 vCPU-hours."]}}